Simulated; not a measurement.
{"formula": "TaPt5Cu2", "space_group": "I4/mmm", "property": "electric field gradients and quadrupole couplings", "method": {"name": "r²SCAN", "program": "dft", "known_error": "These runs use's own PAW data, which differ from the ground state's."}, "notes": ["The gradients are for atoms at rest. Vzz is the tensor's principal value of largest size. A coupling is the size of eQVzz/h, for the isotope's tabulated quadrupole moment Q (Stone, IAEA, INDC(NDS)-0833, 2021). A site's number counts its element's sites in the structure's order.", "Spin–orbit coupling is left out, which can move the gradients at and beside Ta and Pt. In our tests it moved some heavy elements' by next to nothing, and Bi's in Bi₂Se₃ by over half."], "caution": "Some of these results are doubtful; see the notes after them.", "values": {"sites": {"Ta": {"Vzz_1e21_V_per_m2": -7.76, "asymmetry": 0.0, "isotope": "181Ta", "quadrupole_coupling_size_MHz": 595, "highest_NQR_line_MHz": 128}, "Pt1": {"Vzz_1e21_V_per_m2": -14.7, "asymmetry": 0.0, "Vzz_axis": "along c"}, "Pt2": {"Vzz_1e21_V_per_m2": -9.16, "asymmetry": 0.67, "Vzz_axis": "at right angles to c"}, "Cu": {"Vzz_1e21_V_per_m2": 0.17, "asymmetry": 0.0, "isotope": "63Cu", "quadrupole_coupling_size_MHz": 0.891, "highest_NQR_line_MHz": 0.445}}}, "structure": {"cell": {"a": 3.988, "c": 14.619}, "sites": [["Ta", "2a", 0, 0, 0], ["Pt", "2b", 0, 0, 0.5], ["Pt", "8g", 0, 0.5, 0.1306], ["Cu", "4e", 0, 0, 0.2525]], "relaxed_in": "r²SCAN", "starting_structure": "a guess, made by putting other elements into a known structure and scaling its cell"}, "ground_state": {"method": "r²SCAN", "program": "dft", "energy_above_hull_meV_per_atom": 7, "magnetic_order": "none"}, "notes_on_the_results": {"notes": ["By Löwdin's projections in the DFT code, Pt1's d orbitals hold 8.95 electrons, and dxy + dx²−y² − (dxz + dyz)/2 − dz² is −0.08, with z along the axis of Vzz; Pt2's d orbitals hold 9.03 electrons, and dxy + dx²−y² − (dxz + dyz)/2 − dz² is −0.02, with z along the axis of Vzz. These counts move charge from anions to cations, so they compare only between sites with like neighbours, and to about 0.03 electron. A positive imbalance makes Vzz more positive, but uneven p orbitals, which aren't counted, often outweigh it.", "The gradient at Pt1 and Pt2 is what is left of large parts that cancel.", "At Ta and Cu, a coarser mesh of k-points may change the gradient by up to a quarter, or by 0.04 × 10²¹ V/m² where it is small.", "We haven't compared a gradient at Pt1 and Pt2 with measurement, so the known error doesn't cover it."]}, "run_times": {"this_property": ["r²SCAN single point with electric field gradients (8 atoms, 3,456 k-points): 92 s on 4 vCPUs (Intel Xeon).", "r²SCAN single point with electric field gradients on a coarser k-mesh as a check (8 atoms, 1,728 k-points): 2.0 min on 4 vCPUs (Intel Xeon).", "r²SCAN single point (8 atoms, 800 k-points): 25 s on 4 vCPUs (AMD EPYC).", "Together these used 16 vCPU-minutes."]}}